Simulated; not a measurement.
{"formula": "AgCrUS4", "space_group": "Imma", "property": "orbital make-up of the electronic states", "method": {"name": "r²SCAN, with Löwdin's projections of the states", "program": "our DFT code", "known_error": "In our tests on 61 crystals, our DFT code and VASP agreed within 0.05 eV on a centre and 1 point on a share nine times in ten, but another choice of orbitals often changes a share by 10 to 60% of itself, and typically moves a centre by 0.1 eV, or by 0.3 for an early metal's d and 0.7 for a metal's p."}, "notes": ["Our DFT code projects the states on free atoms' orbitals, made orthogonal by Löwdin's method, and our own script averages over energy, so counts and shares are approximate.", "A shell's centre is the mean energy of the middle 80% of its filled states, over all its element's atoms, and its marks are the means around their 10% and 90% points. Its count includes its share of the bonds, so a formally empty shell has one too.", "Energies are from the Fermi level, and states are counted down to −12 eV, or −17 for Cr 3d, U 6d and S 3p. A shell may have gaps between its marks, so its centre is a mean and needn't be a level. Weight in a distant band can pull a mark far out, and the centre too.", "In reality the 5f states of U are much changed by spin–orbit coupling and by correlation, which are left out, so their figures are only a rough guide.", "Densities of states are of both spins, and are converged to about 5%, except beside narrow peaks and in dips. Those at the Fermi level are averaged over about 0.1 eV, so beside a steep edge they take in its tail.", "The rest of the states lies in shells that aren't named, such as most elements' outer s, or in no orbital, as between the atoms. Most metals' empty p shells aren't projected on, so their neighbours' counts and shares take in part of that weight.", "The d shell of U is wide enough to take in part of the neighbours' states, so its weight in the filled states and at the Fermi level can be too high.", "The remaining notes are on the crystal's structure and ground state.", "A partly filled 5f shell has several states in r²SCAN, and a calculation can end in one that is up to 0.1 eV per atom above the lowest, with another gap and another ranking of the magnetic orders.", "The ground state's moments on uranium are the spins alone, without the orbital moments that spin–orbit coupling brings. The real moments on uranium, and their order, may be quite different, or they may vanish.", "r²SCAN puts the filled 5f levels of uranium too high and the empty ones too low, which can close a gap, and then makes its magnetic order unreliable.", "r²SCAN can give a metal moments that are too large, or that the real one lacks, and can choose the wrong order."], "caution": "The crystal's structure or ground state is in some doubt; see the notes after the results.", "values": {"filled_shells": {"Ag 4d": {"electrons_per_atom": 9.8, "centre_eV": -4.18, "lower_mark_eV": -5.3, "upper_mark_eV": -2.4}, "Cr 3d": {"electrons_per_atom": 4.7, "centre_eV": -3.09, "lower_mark_eV": -5.7, "upper_mark_eV": -1.6}, "U 6d": {"electrons_per_atom": 2.3, "centre_eV": null, "lower_mark_eV": null, "upper_mark_eV": -2.4}, "U 5f": {"electrons_per_atom": 2.9, "centre_eV": -1.03, "lower_mark_eV": -3.1, "upper_mark_eV": -0.3}, "S 3p": {"electrons_per_atom": 4.6, "centre_eV": -3.67, "lower_mark_eV": -5.5, "upper_mark_eV": -1.8}}, "states_at_the_fermi_level_per_eV_per_atom": 0.057, "mean_states_per_eV_per_atom_in_ranges_from_the_fermi_level": {"−1.5 to 0 eV": 0.29, "−0.3 to 0 eV": 0.18, "0 to 0.3 eV": 0.075, "0 to 1.5 eV": 0.73}, "shares_at_the_fermi_level_percent": {"U 5f": 73, "S 3p": 16, "Cr 3d": 6, "Ag 4d": 1, "U 6d": 1, "the rest": 3}, "states_at_the_fermi_level_per_eV_per_atom_of_its_element": {"Ag 4d": 0.004, "Cr 3d": 0.025, "U 6d": 0.003, "U 5f": 0.29, "S 3p": 0.016}}, "structure": {"cell": {"a": 7.323, "b": 8.092, "c": 10.322}, "sites": [["Ag", "4e", 0, 0.25, 0.6618], ["Cr", "4c", 0.25, 0.25, 0.25], ["U", "4a", 0, 0, 0], ["S", "8h", 0, 0.0478, 0.2574], ["S", "8i", 0.2429, 0.25, 0.012]], "relaxed_in": "r²SCAN", "starting_structure": "a calculated one from the Alexandria database"}, "ground_state": {"method": "r²SCAN", "program": "our DFT code", "energy_above_hull_meV_per_atom": 27, "magnetic_order": "ferromagnetic"}, "notes_on_the_results": {"notes": ["Part of U 6d lies far down, among the s bands, which pull its lower mark down to −13.5 eV, and can pull its centre too, which comes out at −5.67 eV, so neither is given as a value.", "Within 1.5 eV of the Fermi level the density of states, per eV and atom and averaged over about 0.1 eV, is highest (1.80) at the upper end of that range. Unaveraged, it is under 0.002, as in a gap or a very light band, from about −1.11 to −0.66 eV.", "The remaining notes are on the crystal's structure and ground state.", "The gap depends on the magnetic order: on the k-points of the final runs in r²SCAN, an order with opposed spins at +19.6 meV per Cr or U atom has a gap of about 0.3 eV, where the given order has none.", "The ground state's bands, in r²SCAN, touch or overlap only slightly, and that functional can close a real gap.", "Spin–orbit coupling takes the ground state's density of states at the Fermi level from 0.06 to 0.09 per eV per atom."]}, "run_times": {"this_property": ["Our DFT code, r²SCAN single point with density of states (14 atoms, 7×7×7 k-mesh, 12×12×12 k-mesh for the density of states, spin-polarised): 6.0 min on 16 vCPUs (Intel Xeon)."]}}